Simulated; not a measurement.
{"formula": "V4SiC2", "space_group": "Cmcm", "property": "pair of antisites", "of": {"defect": "Si and V on each other's sites", "charge": 0}, "method": {"name": "r²SCAN supercell, relaxed in a fixed cell", "program": "dft", "known_error": "It wasn't checked against measurement; in our tests larger cells changed it by up to 0.52 eV, and may change it by more where the two atoms aren't neighbours or leave their sites."}, "notes": ["Two nearby atoms of unlike elements, from among Si and V, were exchanged in a supercell of 98 atoms that repeats every 9.7 Å, and all atoms were relaxed in the fixed cell.", "An element's sites are numbered in the order in which the structure lists them."], "structure": {"cell": {"a": 3.036, "b": 9.735, "c": 10.282}, "sites": [["V", "4a", 0, 0, 0], ["V", "4c", 0, 0.4183, 0.25], ["V", "8f", 0, 0.2633, 0.6079], ["Si", "4c", 0, 0.108, 0.25], ["C", "8f", 0, 0.3642, 0.0609]], "relaxed_in": "r²SCAN", "starting_structure": "a calculated one from the Alexandria database"}, "values": {"energy_to_exchange_two_nearby_atoms_eV": 3.54}, "ground_state": {"method": "r²SCAN", "program": "dft", "energy_above_hull_meV_per_atom": 54, "magnetic_order": "none"}, "notes_on_the_results": {"notes": ["The cheapest pair is Si–V2 (2.39 Å), whose exchange takes 3.54 eV.", "The mean distance to the atoms that were nearest to each site goes from 2.43 to 2.48 Å with V on Si's site (1 Si and 5 V, which end at 2.40 to 2.60 Å) and from 2.01 to 2.02 Å with Si on V2's site (2 C). The only distance that shortens by 0.4 Å or more, to under 3.6 Å, is Si–V, from 3.04 to 2.57 Å.", "A learned potential (PET-OMat) gave DFT its first guesses, and found no other low minimum by pushing the atoms around this pair, leaving aside any in which it goes back. Also relaxed: Si–V3 (2.45 Å), 0.97 eV higher. That comparison is only on the relaxation's coarser k-points. A further pair was relaxed only with that potential, which puts Si–V1 (2.78 Å) higher, though it can misrank them."]}, "run_times": {"this_property": ["The learned potential PET-OMat, relaxations of a supercell with an antisite pair (98 atoms, 3 defect positions): 42 s on 16 vCPUs (AMD EPYC).", "r²SCAN relaxation in a fixed cell, 3 runs (98 atoms, 3×3×3 k-mesh): from 92 s (4 steps) to 2.9 min (5 steps) on 16 vCPUs (AMD EPYC), summing to 6.8 min.", "r²SCAN single point, 7 runs: from 14 s (14 atoms, 189 k-points) to 7.7 min (98 atoms, 3×3×3 k-mesh, spin-polarised) on 16 vCPUs (AMD EPYC), summing to 30 min.", "Together these used 10 vCPU-hours.", "Its runs, timed or not, include those on the perfect crystal."]}}